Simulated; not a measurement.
{"formula": "GeSe", "space_group": "Pnma", "property": "a dopant's or impurity's charge states, levels and formation energy", "of": {"defect": "Mo on Ge's site"}, "series": ["Guests on Ge's site in GeSe (Pnma)", "Mo on Ge's site in different crystals"], "results": {"r²SCAN+rVV10": {"method": {"name": "r²SCAN+rVV10 supercell at one k-point, searched from several starting structures in PBEsol, corrected for its size, and set against HSE06's band edges", "program": "VASP 6.6.1 for the supercells and the alignment of the band edges, and our DFT code for the host's permittivities, gap in HSE06 and competing phases, with our own scripts for the search, the relaxations and the size correction", "known_error": "As it's run here, against 33 measured levels of 4d and 5d metals on a site (21 in Si or Ge), this method was 0.18 eV off on average, or 14% of the gap (35% at worst), and mostly too high, where guessing mid-gap is 26% off. Any that it didn't find in the gap (5) count as at its edge. That passed our mark. The tests of the method as it's run here weren't blind: the calculation, and our rules for which values count, were refined after results on those cases had been seen, though nothing was fitted to them. Formation energies were checked only for 8 interstitial 3d metals in Si, and were 0.43 eV (16%) from measured ones on average, and mostly too low.", "formation_energies": "They are VASP's, and aren't shifted to our DFT code's, since no repeat in that code gave one. Only one of the host's elements is set by our DFT code's formation energy of the host. VASP's PAW files here are lighter, and on 247 binary compounds such files' formation energies differed from our DFT code's by 2% on average, but by up to 0.6 eV an ion in oxides."}, "values": {"stable_charges": null, "transition_levels": null, "formation_energy_with_fermi_level_at_valence_band_top_eV": null, "formation_energy_with_fermi_level_in_mid_gap_eV": null}}, "HSE06": {"method": {"name": "HSE06 supercell at one k-point, with the atoms relaxed from where r²SCAN+rVV10 left them after a search in PBEsol, and corrected for its size", "program": "Our DFT code, after the semilocal runs in VASP 6.6.1, with our own scripts for the search, the relaxations and the size correction", "known_error": "As it's run here, against 33 measured levels of 4d and 5d metals on a site (21 in Si or Ge), this method was 0.12 eV off on average, or 10% of the gap (32% at worst), and mostly too high, where guessing mid-gap is 26% off. Any that it didn't find in the gap (6) count as at its edge. That passed our mark. The tests of the method as it's run here weren't blind: the calculation, and our rules for which values count, were refined after results on those cases had been seen, though nothing was fitted to them."}, "values": {"stable_charges": null, "transition_levels": null}}, "DD-RSH-CAM": {"method": {"name": "DD-RSH-CAM supercell at one k-point, with the atoms relaxed from where r²SCAN+rVV10 left them after a search in PBEsol, and corrected for its size", "program": "Our DFT code, after the semilocal runs in VASP 6.6.1, with our own scripts for the search, the relaxations and the size correction", "known_error": "As it's run here, against 31 measured levels of 4d and 5d metals on a site (21 in Si or Ge), this method was 0.17 eV off on average, or 13% of the gap (32% at worst), and mostly too high, where guessing mid-gap is 25% off. Any that it didn't find in the gap (6) count as at its edge. That passed our mark. It gave no value for 2 more. The tests of the method as it's run here weren't blind: the calculation, and our rules for which values count, were refined after results on those cases had been seen, though nothing was fitted to them."}, "values": {"stable_charges": null, "transition_levels": null}}}, "explaining_quantities": {"about": "These are for the first supercell, and the charges that came out stable, except those whose energy is only an estimate. Each functional relaxes from the last one's structure, and stops once it's predicted to gain under 8 meV more (16 in r²SCAN, after its first step), so distances may be a few hundredths of an Å off its own minimum, or still the last one's. One k-point can split bonds that should be equal, by as much as 6% for a soft centre in a narrow gap, and so a splitting of that size doesn't show a real distortion. A guest's move off its site may be false too. Orbitals are Kohn–Sham ones at the supercell's one k-point, which misses the band edges, and count from that functional's own valence-band top with no correction for the cell's charge, so they aren't transition levels. The nearest atoms needn't all be bonded.", "host_band_edges_on_r²SCAN+rVV10's_structure_with_the_mean_potentials_aligned": {"r²SCAN+rVV10": {"valence_band_top_eV": 0.0, "conduction_band_bottom_eV": 1.02}, "HSE06": {"conduction_band_bottom_eV": 1.21}}, "r²SCAN+rVV10": {"moments_and_shares": "within VASP's atomic spheres", "by_charge": {"+1": {"is_settled": false, "nearest_atoms_Å": {"Se": [2.66, 2.68], "Ge": [2.9, 2.91]}, "guest_off_its_site_Å": 0.81, "largest_move_of_a_host_atom_Å": 0.68, "the_cell's_moment_μB": 3, "moment_on_the_guest_μB": 2.42, "highest_filled_orbital": {"eV": -0.17, "percent_on_the_guest": 6}, "lowest_empty_orbital": {"eV": 0.89, "percent_on_the_guest": 56}}, "0": {"is_settled": false, "nearest_atoms_Å": {"Se": [2.63, 2.69], "Ge": [2.7, 2.74]}, "guest_off_its_site_Å": 0.9, "largest_move_of_a_host_atom_Å": 0.77, "the_cell's_moment_μB": 2, "moment_on_the_guest_μB": 1.76, "highest_filled_orbital": {"eV": 0.31, "percent_on_the_guest": 51}, "lowest_empty_orbital": {"eV": 0.96, "percent_on_the_guest": 55}}, "-1": {"is_settled": false, "nearest_atoms_Å": {"Se": [2.59, 2.59, 2.69]}, "guest_off_its_site_Å": 0.93, "largest_move_of_a_host_atom_Å": 0.78, "the_cell's_moment_μB": 1, "moment_on_the_guest_μB": 0.98, "highest_filled_orbital": {"percent_on_the_guest": 57}, "lowest_empty_orbital": {"eV": 0.8, "percent_on_the_guest": 51}}, "-2": {"is_settled": false, "nearest_atoms_Å": {"Se": [2.61, 2.64]}, "guest_off_its_site_Å": 0.89, "largest_move_of_a_host_atom_Å": 0.8, "the_cell's_moment_μB": 0, "highest_filled_orbital": {"eV": 0.3, "percent_on_the_guest": 59}, "lowest_empty_orbital": {"eV": 1.25, "percent_on_the_guest": 35}}}}, "HSE06": {"moments_and_shares": "Hirshfeld's and Voronoi's, in our DFT code", "by_charge": {"+1": {"is_settled": false, "nearest_atoms_Å": {"Se": [2.65, 2.65], "Ge": [2.91, 2.93]}, "guest_off_its_site_Å": 0.81, "largest_move_of_a_host_atom_Å": 0.7, "the_cell's_moment_μB": 3, "moment_on_the_guest_μB": 2.49, "highest_filled_orbital": {"eV": -0.17, "percent_on_the_guest": 2}, "lowest_empty_orbital": {"eV": 1.34, "percent_on_the_guest": 34}}, "0": {"is_settled": false, "nearest_atoms_Å": {"Se": [2.59, 2.62, 2.68], "Ge": [2.71, 2.74]}, "guest_off_its_site_Å": 0.93, "largest_move_of_a_host_atom_Å": 0.8, "the_cell's_moment_μB": 2, "highest_filled_orbital": {"percent_on_the_guest": 41}, "lowest_empty_orbital": {"eV": 1.48, "percent_on_the_guest": 29}}, "-1": {"is_settled": false, "nearest_atoms_Å": {"Ge": [2.59], "Se": [2.59, 2.67]}, "guest_off_its_site_Å": 0.96, "largest_move_of_a_host_atom_Å": 0.83, "the_cell's_moment_μB": 1, "highest_filled_orbital": {"eV": 0.22, "percent_on_the_guest": 40}, "lowest_empty_orbital": {"eV": 1.33, "percent_on_the_guest": 28}}, "-2": {"is_settled": false, "nearest_atoms_Å": {"Se": [2.62]}, "guest_off_its_site_Å": 0.92, "largest_move_of_a_host_atom_Å": 0.83, "the_cell's_moment_μB": 0, "highest_filled_orbital": {"percent_on_the_guest": 43}, "lowest_empty_orbital": {"eV": 1.68}}}}, "DD-RSH-CAM": {"moments_and_shares": "Hirshfeld's and Voronoi's, in our DFT code", "by_charge": {"+1": {"is_settled": false, "nearest_atoms_Å": {"Se": [2.65, 2.66], "Ge": [2.92, 2.94]}, "guest_off_its_site_Å": 0.81, "largest_move_of_a_host_atom_Å": 0.69, "the_cell's_moment_μB": 3, "highest_filled_orbital": {"eV": -0.16, "percent_on_the_guest": 2}, "lowest_empty_orbital": {"eV": 1.36, "percent_on_the_guest": 30}}, "0": {"is_settled": false, "nearest_atoms_Å": {"Se": [2.59, 2.63, 2.68], "Ge": [2.73, 2.76]}, "guest_off_its_site_Å": 0.92, "largest_move_of_a_host_atom_Å": 0.79, "the_cell's_moment_μB": 2, "moment_on_the_guest_μB": 1.89, "highest_filled_orbital": {"eV": 0.36, "percent_on_the_guest": 38}, "lowest_empty_orbital": {"eV": 1.46, "percent_on_the_guest": 25}}, "-1": {"is_settled": false, "nearest_atoms_Å": {"Ge": [2.62], "Se": [2.59, 2.67]}, "largest_move_of_a_host_atom_Å": 0.82, "the_cell's_moment_μB": 1, "moment_on_the_guest_μB": 1.16, "highest_filled_orbital": {"percent_on_the_guest": 40}, "lowest_empty_orbital": {"eV": 1.33, "percent_on_the_guest": 26}}, "-2": {"is_settled": false, "nearest_atoms_Å": {"Ge": [2.49], "Se": [2.61]}, "guest_off_its_site_Å": 0.91, "largest_move_of_a_host_atom_Å": 0.84, "the_cell's_moment_μB": 0, "highest_filled_orbital": {"eV": 0.21, "percent_on_the_guest": 42}, "lowest_empty_orbital": {"eV": 1.64, "percent_on_the_guest": 12}}}}}, "structure": {"host": {"relaxed_in": "r²SCAN+rVV10", "relaxed_by": "our DFT code", "cell": {"a": 10.967, "b": 3.797, "c": 4.549}, "sites": [["Ge", "4c", 0.1245, 0.25, 0.1161], ["Se", "4c", 0.3517, 0.25, 0.9891]], "starting_structure": "a measured one from the Crystallography Open Database"}, "defect_in_r²SCAN+rVV10": {"supercell_vectors_Å": [[0.0, -3.797, -9.098], [0.0, -11.391, 0.0], [-10.967, 0.0, -4.549]], "the_16_nearest_atoms_from_the_guest_by_charge_Å": {"+1, not settled": [["Se", 0.9, 1.94, 1.4], ["Se", 0.9, -1.96, 1.42], ["Se", -2.13, -0.04, 1.6], ["Se", 2.55, -0.02, -0.82], ["Ge", -1.87, 1.73, -1.38], ["Ge", -1.83, -1.78, -1.4], ["Se", -2.28, -0.03, -3.14], ["Ge", 0.73, 3.83, -0.33], ["Se", 1.05, 1.92, -3.26], ["Ge", 0.69, -3.86, -0.3], ["Se", 1.04, -1.93, -3.27], ["Ge", -1.82, 1.95, 3.24], ["Ge", -1.76, -2.01, 3.27], ["Ge", 0.76, -0.04, 4.19], ["Ge", 3.44, -1.83, 1.84], ["Ge", 3.41, 1.89, 1.88]], "0, not settled": [["Se", 0.96, 1.91, 1.4], ["Se", 0.99, -1.91, 1.41], ["Se", -2.1, -0.05, 1.59], ["Se", 2.55, 0.0, -0.87], ["Ge", -1.67, 1.59, -1.4], ["Ge", -1.67, -1.66, -1.4], ["Ge", 0.71, -3.79, -0.25], ["Ge", 0.73, 3.8, -0.26], ["Se", -2.19, -0.03, -3.25], ["Se", 1.12, 1.93, -3.32], ["Se", 1.13, -1.91, -3.35], ["Ge", 0.88, -0.02, 4.11], ["Ge", -1.83, 1.93, 3.26], ["Ge", -1.8, -2.0, 3.33], ["Ge", 3.52, -1.81, 1.81], ["Ge", 3.5, 1.88, 1.82]], "-1, not settled": [["Ge", -1.55, 1.41, -1.39], ["Se", 0.94, 1.96, 1.34], ["Ge", -1.53, -1.47, -1.47], ["Se", 1.01, -1.95, 1.37], ["Se", -2.03, -0.05, 1.6], ["Se", 2.54, 0.0, -0.91], ["Ge", 0.68, -3.77, -0.34], ["Ge", 0.7, 3.81, -0.36], ["Se", -2.19, 0.01, -3.36], ["Ge", 0.94, -0.02, 3.96], ["Se", 1.15, 1.95, -3.43], ["Se", 1.15, -1.93, -3.47], ["Ge", -1.85, 1.96, 3.21], ["Ge", 3.49, 1.91, 1.68], ["Ge", 3.55, -1.83, 1.65], ["Ge", -1.86, -1.98, 3.44]], "-2, not settled": [["Ge", -1.52, -1.37, -1.37], ["Ge", -1.56, 1.43, -1.32], ["Se", 0.91, 1.97, 1.36], ["Se", 0.95, -1.95, 1.38], ["Se", -2.03, 0.0, 1.64], ["Se", 2.46, 0.0, -0.94], ["Ge", 0.55, -3.73, -0.34], ["Ge", 0.61, 3.8, -0.35], ["Ge", 0.92, 0.0, 3.9], ["Se", -2.28, 0.05, -3.35], ["Se", 1.09, 1.95, -3.48], ["Se", 1.12, -1.93, -3.53], ["Ge", 3.51, -1.84, 1.6], ["Ge", -1.91, 1.97, 3.28], ["Ge", 3.47, 1.92, 1.63], ["Ge", -1.93, -1.94, 3.48]]}}}, "notes": {"on all the methods": ["Charges from +4 to −4 were calculated, in a supercell of 48 atoms whose images lie 9.9 Å apart. There, at one mean-value k-point, away from Γ, VASP relaxed 46 defect structures with PBEsol, and then, with r²SCAN+rVV10, the best at each charge that the defect held. A relaxation stops, often at its first step in the second functional, once it is predicted to gain under 4 meV more in the first or 8 meV in the second (16 after its first step), and that gain is counted. One that runs out of steps may have up to 50 meV left. The size correction (after Kumagai and Oba) uses a static permittivity of 17 to 22 by axis.", "Only the nearest neighbours are listed, so longer bonds may be left out.", "Every value leaves out spin–orbit coupling, which in r²SCAN+rVV10 narrows the host's gap by 0.02 eV (2%).", "The host was relaxed with its symmetry kept. On a coarser k-mesh that both codes took, VASP's gap with the supercell's PAW files differs from our DFT code's in HSE06 by −0.004 eV (−0.3%), and in DD-RSH-CAM by +0.037 eV (+2.8%).", "DD-RSH-CAM's share of exact exchange comes from the electronic permittivity in r²SCAN, and wasn't made self-consistent. Fitted to the screening in the random-phase approximation on r²SCAN's bands, its inverse range is 1.23 Å⁻¹.", "The search can miss a lower structure. In the quickest 59 settled defects of a random sample, twelve further random starting structures at each charge that they held lowered the least energy at some Fermi level by over 0.1 eV in 8, in r²SCAN's first supercell, and by up to 1.3 eV (26% of that gap). This record's search had no such random structures.", "These energies are the first supercell's alone, at one k-point. ", "To scale any error here, 0.1 eV is 7.4% of this crystal's gap in HSE06. The tests and other runs of ours that the methods' notes cite mostly used earlier builds of the programs."], "on r²SCAN+rVV10": ["The band edges are HSE06's, by our DFT code, 1.4 eV apart, with the top placed by VASP. Aligned by the mean electrostatic potential, HSE06's valence-band top lies 0.15 eV below r²SCAN+rVV10's, and its conduction-band bottom 0.19 eV above r²SCAN+rVV10's, whose gap is 1.02 eV with the supercell's settings. Unless it is said below, a deep level stays put while those edges move, so its depth changes by that edge's shift.", "The defect's levels aren't settled, since at a charge of +4, +3 and −4 a rearrangement reached the far half of the cell. Started from the same rearrangement, the perfect supercell gains nothing that matters in PBEsol, so the rearrangement is the defect's own, and reaches too far for this cell.", "The study goes on without counting those runs of the defect, so none of the numbers below is settled. That leaves no calculated state at a charge of +4 and +3, though one there may be stable. It may lie far lower, so any formation energy below may be far too high, and any charge beyond those that were calculated is a guess. As the Fermi level rises through the gap, the defect's charge goes from +1 to 0, then −1, then −2. (+1/0) lies 0.69 eV above the valence-band top and 0.66 eV below the conduction-band bottom. (0/−1) lies 0.87 eV above the valence-band top and 0.48 eV below the conduction-band bottom. (−1/−2) lies 0.95 eV above the valence-band top and 0.41 eV below the conduction-band bottom.", "These energies put the crystal 12 meV per atom above its competing phases of other formulas, which is within the functional's error, so it is taken as level with them, which narrows the chemical potentials' range or fixes them.", "At a charge of 0 the defect can capture a hole from the valence-band top, which frees 0.69 eV. Its luminescence isn't settled, since its levels aren't, so these numbers are only for information. The atoms then move, by 4.7 amu^½ Å in mass-weighted distance, and give 0.28 eV to phonons, so the emission peaks at 0.41 eV. Of that relaxation, 0.04 eV is the correction for the cell's size, mostly for the ions' polarisation beyond it. The motion and its forces are only those within the cell. By the forces that set off that motion, the phonons' mean energy is 20 meV, and so the Huang–Rhys factor is 14. That makes the band 0.18 eV wide at half its height in the cold, and 0.29 eV at 300 K. The two states' parabolas cross 0.15 eV up, which is the classical barrier to capture without light. Any error in HSE06's gap passes into these energies.", "At a charge of +4, +3, +2, −2, −3 and −4 at least one starting structure didn't settle, or moved atoms too far out for this cell, and is left out. Where Mo has a partly filled d or f shell, its levels are less sure, since r²SCAN misplaces such a shell.", "These further numbers aren't settled. States at a charge of +4, +3 and −4 aren't counted, since a rearrangement reached the far half of the cell. If they are counted, then by r²SCAN+rVV10's own states, at +4, +3, +2, +1, 0, −1, −2, −3 and −4, the uncounted state at a charge of +4 misses being stable by 1.31 eV, the uncounted state at a charge of +3 misses being stable by 1.05 eV and the uncounted state at a charge of −4 misses being stable by 0.42 eV. A carrier in a wide orbital is counted from its band edge there, and moves with it from r²SCAN to HSE06. The energy of so spread a hole depends on the cell. At its one k-point, the perfect crystal's highest filled level lies 0.17 eV below the valence-band top.", "The chemical potentials rest on energies at 0 K in r²SCAN+rVV10, by our DFT code, of the elements, the host and any competing phases, each relaxed within its symmetry and searched for lower magnetic states in small cells. Those phases were picked from lists of known and predicted crystals by earlier calculations and learned potentials' estimates, so one may have been missed. Unmeasured cells that seem to be only the host with a little of the guest weren't counted."], "on HSE06": ["The defect's levels aren't settled, since at a charge of +4, +3 and −4 a rearrangement reached the far half of the cell. Started from the same rearrangement, the perfect supercell gains nothing that matters in PBEsol, so the rearrangement is the defect's own, and reaches too far for this cell. The study goes on without counting those runs of the defect, so none of the numbers below is settled. That leaves no calculated state at a charge of +4 and +3, though one there may be stable. It may lie far lower, so any formation energy below may be far too high, and any charge beyond those that were calculated is a guess.", "Our DFT code then relaxed the perfect cell and eleven of the defect's structures in HSE06, on the same lattice but without dispersion forces. The perfect cell's atoms moved by up to 0.01 Å, which gained 0.01 eV, and the defect's structures were given the same moves beforehand. The valence-band top and the gap of 1.37 eV are HSE06's by our DFT code for the crystal's own cell, whose atoms were relaxed likewise, but on a k-mesh and with its symmetry kept. That widened the gap by 0.01 eV.", "At each structure's end our DFT code searched for a lower electronic state, with the net spin free. The atoms were held in that search, so it can miss a state that is lower only once they have moved. For the states that count it found none more than 0.03 eV lower.", "Counting from the valence-band top, the study from r²SCAN+rVV10's energies, in HSE06's gap of 1.36 eV on r²SCAN's structure, has (+1/0) at 0.69 eV; (0/−1) at 0.87 eV; (−1/−2) at 0.95 eV.", "The defect's own relaxation in HSE06 gained 0.04 eV at +2, 0.01 eV at +1, 0.03 eV at 0, 0.04 eV at −1, 0.04 eV at −2, 0.04 eV at −3 and 0.03 eV at −4.", "At a charge of 0 the defect can capture a hole from the valence-band top, which frees 0.76 eV. Its luminescence isn't settled, since its levels aren't, so these numbers are only for information. The atoms then move, by 4.3 amu^½ Å in mass-weighted distance, and give 0.25 eV to phonons, so the emission peaks at 0.50 eV. Of that relaxation, 0.04 eV is the correction for the cell's size, mostly for the ions' polarisation beyond it. The motion and its forces are only those within the cell. By the forces that set off that motion, the phonons' mean energy is 22 meV, and so the Huang–Rhys factor is 11. That makes the band 0.18 eV wide at half its height in the cold, and 0.28 eV at 300 K. The two states' parabolas cross 0.25 eV up, which is the classical barrier to capture without light. Any error in HSE06's gap passes into these energies.", "At a charge of +4, +3, +2, −2, −3 and −4 at least one starting structure didn't settle, or moved atoms too far out for this cell, and is left out. Where Mo has a partly filled d or f shell, its levels are less sure, since its starting structures and spins come from semilocal functionals, and a hybrid too can misplace such a shell.", "These further numbers aren't settled. States at a charge of +4 and −4 aren't counted, since a rearrangement reached the far half of the cell before the hybrid's own relaxation. A state at a charge of +3 isn't counted, since a rearrangement reached the far half of the cell before the hybrid's own relaxation, and some of the charge is in a band. If they are counted, then by HSE06's own states, at +4, +3, +2, +1, 0, −1, −2, −3 and −4, the uncounted state at a charge of +4 misses being stable by 1.44 eV, the uncounted state at a charge of +3 misses being stable by 0.86 eV and the uncounted state at a charge of −4 misses being stable by 0.57 eV. The energy of so spread a hole depends on the cell. At its one k-point, the perfect crystal's highest filled level lies 0.16 eV below the valence-band top, and the hole gains up to 0.12 eV by exchange with itself."], "on DD-RSH-CAM": ["The defect's levels aren't settled, since at a charge of +4, +3 and −4 a rearrangement reached the far half of the cell. Started from the same rearrangement, the perfect supercell gains nothing that matters in PBEsol, so the rearrangement is the defect's own, and reaches too far for this cell. The study goes on without counting those runs of the defect, so none of the numbers below is settled. That leaves no calculated state at a charge of +4 and +3, though one there may be stable. It may lie far lower, so any formation energy below may be far too high, and any charge beyond those that were calculated is a guess.", "Our DFT code then relaxed the perfect cell and eleven of the defect's structures in DD-RSH-CAM, on the same lattice but without dispersion forces. The perfect cell's atoms moved by up to 0.01 Å, which gained 0.00 eV, and the defect's structures were given the same moves beforehand. The valence-band top and the gap of 1.31 eV are DD-RSH-CAM's by our DFT code for the crystal's own cell, whose atoms were relaxed likewise, but on a k-mesh and with its symmetry kept. That hardly changed the gap. DD-RSH-CAM's share of exact exchange falls from 100% at short range to 8% at long range, which is the inverse of the crystal's electronic permittivity, and is half way between at 0.4 Å.", "At each structure's end our DFT code searched for a lower electronic state, with the net spin free. The atoms were held in that search, so it can miss a state that is lower only once they have moved. For the states that count it found none more than 0.03 eV lower.", "Counting from the valence-band top, the study from r²SCAN+rVV10's energies, in HSE06's gap of 1.4 eV, has (+1/0) at 0.69 eV; (0/−1) at 0.87 eV; (−1/−2) at 0.95 eV. That puts (+1/0) 0.66 eV, (0/−1) 0.48 eV and (−1/−2) 0.41 eV below HSE06's conduction-band bottom.", "In DD-RSH-CAM some of the charge is in a band at a charge of +2, so that state is left out.", "The defect's own relaxation in DD-RSH-CAM gained 0.01 eV at +1, 0.02 eV at 0, 0.04 eV at −1, 0.03 eV at −2, 0.03 eV at −3 and 0.03 eV at −4.", "At a charge of 0 the defect can capture a hole from the valence-band top, which frees 0.81 eV. Its luminescence isn't settled, since its levels aren't, so these numbers are only for information. The atoms then move, by 4.3 amu^½ Å in mass-weighted distance, and give 0.25 eV to phonons, so the emission peaks at 0.56 eV. Of that relaxation, 0.04 eV is the correction for the cell's size, mostly for the ions' polarisation beyond it. The motion and its forces are only those within the cell. By the forces that set off that motion, the phonons' mean energy is 22 meV, and so the Huang–Rhys factor is 11. That makes the band 0.17 eV wide at half its height in the cold, and 0.27 eV at 300 K. The two states' parabolas cross 0.32 eV up, which is the classical barrier to capture without light. Any error in DD-RSH-CAM's gap passes into these energies.", "At a charge of +4, +3, +2, −2, −3 and −4 at least one starting structure didn't settle, or moved atoms too far out for this cell, and is left out. Where Mo has a partly filled d or f shell, its levels are less sure, since its starting structures and spins come from semilocal functionals, and a hybrid too can misplace such a shell. That near the conduction-band bottom, and at so high a charge, (−1/−2) may not lie in the gap at all, given the error of the correction for the cell's size.", "These further numbers aren't settled. States at a charge of +4 and −4 aren't counted, since a rearrangement reached the far half of the cell before the hybrid's own relaxation. A state at a charge of +3 isn't counted, since a rearrangement reached the far half of the cell before the hybrid's own relaxation, and some of the charge is in a band. If they are counted, then by DD-RSH-CAM's own states, at +4, +3, +2, +1, 0, −1, −2, −3 and −4, the uncounted state at a charge of +4 misses being stable by 1.47 eV, the uncounted state at a charge of +3 misses being stable by 0.64 eV and the uncounted state at a charge of −4 misses being stable by 0.62 eV. The energy of so spread a hole depends on the cell. At its one k-point, the perfect crystal's highest filled level lies 0.15 eV below the valence-band top, and the hole gains up to 0.14 eV by exchange with itself."]}, "run_times": ["HSE06 single point, with a search for lower states, in our DFT code, 2 runs (48 atoms): 141 to 154 s each on 8 vCPUs (AMD EPYC).", "HSE06 relaxation, with a search for lower states, in our DFT code, 12 runs (48 atoms): 84 to 1,479 s each on 8 vCPUs (AMD EPYC, Intel Xeon).", "HSE06 band edges of the host in our DFT code (8 atoms): 8 s on 16 vCPUs (AMD EPYC).", "HSE06 relaxation of the host's own cell in our DFT code (8 atoms): 38 s on 8 vCPUs (Intel Xeon).", "HSE06 band edges of the host in our DFT code (8 atoms): 20 s on 8 vCPUs (AMD EPYC).", "DD-RSH-CAM single point, with a search for lower states, in our DFT code, 2 runs (48 atoms): 208 to 209 s each on 8 vCPUs (AMD EPYC).", "DD-RSH-CAM relaxation, with a search for lower states, in our DFT code, 12 runs (48 atoms): 121 to 3,364 s each on 8 vCPUs (AMD EPYC, Intel Xeon).", "DD-RSH-CAM band edges of the host in our DFT code (8 atoms): 10 s on 16 vCPUs (AMD EPYC).", "DD-RSH-CAM relaxation of the host's own cell in our DFT code (8 atoms): 96 s on 8 vCPUs (Intel Xeon).", "DD-RSH-CAM band edges of the host in our DFT code (8 atoms): 53 s on 8 vCPUs (Intel Xeon)."]}